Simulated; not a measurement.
{"property": "binding energies and charge levels of a defect pair", "host": "monoclinic HfO₂", "formula": "HfO2", "space_group": "P2_1/c", "defect": "F on a site of O next to Sc on a site of Hf", "symbol": "F_O–Sc_Hf", "method": "The defects' values and the gaps are calculated by DFT, and not measured. The main ones are the hybrid HSE06's, with PBE0's and r²SCAN's beside them where those were obtained. The program is the DFT code, a plane-wave PAW code, at 420 eV, with one mean-value k-point in each supercell. In every functional the cell is held at r²SCAN's lattice, and the host's sites and the distances between them are r²SCAN's. At each charge r²SCAN relaxed many starts in the small cell (sites, bonds made or broken, spins and random moves), and the best of those in the main cell. HSE06 then relaxed the best few at the charges that might be stable, with further starts where a carrier might settle on one atom. PBE0, whose gap is wider, relaxed HSE06's lowest states again. Charged cells have Kumagai and Oba's correction (Phys. Rev. B 89, 195205), by our own code, with the static permittivity. Band edges are the perfect crystal's in the same functional, a hybrid's from a coarse mesh plus r²SCAN's change to a fine one, and they aren't shifted to the measured gap. As a check of the size, r²SCAN's lowest structures were relaxed again in the large cell. There is no spin–orbit coupling, dispersion term or vibrational energy. Each run's spin is collinear and fixed. Open shells with no net spin were tried only on dangling bonds in a covalent crystal, or where some moments had turned over by themselves. Holes on separate anions were mostly tried only with parallel spins, so their net spin is undecided.", "known_error": "Against 60 measured levels of pairs, most of them in Si and none a deep one in an oxide, this method's HSE06 missed by 0.09 eV on average and by at most 0.42, so close levels or spins may be in the wrong order, and 14 of the 60 came out metastable or at or beyond a band's edge. Against 18 measured binding energies HSE06 missed by 0.21 eV on average and by at most 0.74, nearly always binding too strongly. Other functionals' values weren't checked against measurements. Levels in wide-gap oxides and nitrides are probably less sure, since they move with the share of exact exchange. The large cell moved about 95% of r²SCAN's levels and bindings by 0.09 eV or less, though it tends to move a layered host's further. Searching 61 defects again, with three times the random moves, found a lower state in HSE06 for 5 of them, by 0.2 to 0.5 eV, and at 7 of 183 stable charges.", "definitions": "The two parts are nearest neighbours of their kinds of site, and an interstitial lies beside its partner or on an atom beside it. A binding energy is the separate parts' energy less the pair's, so it's positive where they attract. At a fixed charge the parts share it in the cheapest way that their counted states allow, which may leave a hole (h⁺) or an electron (e⁻) to the crystal. At a given Fermi level each has its own stable charge, and electrons come and go at that level. A neutral defect is the lowest of its neutral state and its charged ones with their carriers given to the crystal, at the band's edge or self-trapped. Each charge has the lowest sites, shape and spin that were found for it, so a level may join states on unlike sites. Levels are thermodynamic. Stable charges, structures and unlabelled values are HSE06's. A level at or just beyond an edge is of a localised state, and may lie inside the real gap, above all where HSE06's is too narrow. Another functional's values are for the same charges, from its own valence band, and may lie outside its own gap. They're left out where no such state was obtained in it, or its lowest isn't counted. A state isn't counted if a carrier has over 30% of its weight spread on the far half of the atoms, so shallow, hydrogen-like levels are missing, and such a donor or acceptor shows as charged across the gap. Nor is one in which the host breaks down at an extreme charge, by joining its anions with more holes than the parts bring or by further atoms leaving their sites, though most that have a milder charge's shape do count, as do most pairs with v_O at +2. Such states weren't searched in full. A state's energy is its cell's less the perfect cell's, with its electrons exchanged at the valence band's top and no reservoir for its atoms. Its nearest atoms are in Å from its middle. An atom's moment is the spin in its share of the cell, which can be a neighbour's dangling bond's. A small v is a vacancy.", "notes_with_values_in_HSE06_unless_they_name_another_method": ["Some of these results are doubtful; see the notes after them."], "band_gap_eV": {"HSE06": 5.69, "PBE0": 6.45, "r2SCAN": 4.59}, "binding_energies": {"at_fixed_charge": [{"reaction": "F_O(+1) + Sc_Hf(0) → F_O–Sc_Hf(+1)", "binding_eV": {"HSE06": 0.2, "PBE0": 0.2}}, {"reaction": "F_O(+1) + Sc_Hf(-1) → F_O–Sc_Hf(0)", "binding_eV": {"HSE06": 0.54, "PBE0": 0.54, "r2SCAN": 0.52, "r2SCAN_in_the_large_cell": 0.52}}, {"reaction": "F_O(0) + Sc_Hf(-1) → F_O–Sc_Hf(-1)", "binding_eV": {"HSE06": 0.4, "PBE0": 0.4}}], "by_fermi_level_in_HSE06": [{"fermi_level": "the host's own trapped hole's", "reaction": "F_O(+1) + Sc_Hf(+1) + e⁻ → F_O–Sc_Hf(+1)", "doubt": "Undecided, since in HSE06 it would move by -1.1 eV with the rearranged states that aren't counted.", "binding_eV": {"HSE06": 0.04}}, {"fermi_level": "mid-gap", "reaction": "F_O(+1) + Sc_Hf(-1) → F_O–Sc_Hf(0)", "binding_eV": {"HSE06": 0.54}}, {"fermi_level": "the conduction band's bottom", "reaction": "F_O(-1) + Sc_Hf(-1) → F_O–Sc_Hf(-1) + e⁻", "binding_eV": {"HSE06": 0.36}}], "between_neutral_defects_in_HSE06": {"binding_eV": {"HSE06": 5.51}, "with_their_carriers_in_the_crystal": []}, "further_apart_in_r2SCAN": {"charge": 0, "about": "Some pairings beyond nearest neighbours, on the nearest pair's kinds of site, each relaxed once at its spin, with no search. A negative energy means that it's bound more strongly.", "pairings": [{"sites_apart_Å": 3.57, "energy_above_the_nearest_pair_eV": {"r2SCAN": 0.32}}, {"sites_apart_Å": 3.73, "energy_above_the_nearest_pair_eV": {"r2SCAN": 0.36}}, {"sites_apart_Å": 3.92, "energy_above_the_nearest_pair_eV": {"r2SCAN": 0.34}}, {"sites_apart_Å": 4.28, "energy_above_the_nearest_pair_eV": {"r2SCAN": 0.34}}, {"sites_apart_Å": 4.52, "energy_above_the_nearest_pair_eV": {"r2SCAN": 0.33}}, {"sites_apart_Å": 4.77, "energy_above_the_nearest_pair_eV": {"r2SCAN": 0.34}}, {"sites_apart_Å": 4.87, "energy_above_the_nearest_pair_eV": {"r2SCAN": 0.33}}, {"sites_apart_Å": 4.98, "energy_above_the_nearest_pair_eV": {"r2SCAN": 0.35}}]}}, "stable_charges_in_HSE06": [1, 0, -1], "charge_transition_levels": [{"transition": "(+1/0)", "above_valence_band_eV": {"HSE06": 0.22, "PBE0": 0.6}, "below_conduction_band_in_HSE06_eV": 5.47}, {"transition": "(0/-1)", "above_valence_band_eV": {"HSE06": 5.67, "PBE0": 6.08}, "below_conduction_band_in_HSE06_eV": 0.02}], "levels_at_or_just_beyond_an_edge_in_HSE06": [{"transition": "(-1/-2)", "above_valence_band_eV": {"HSE06": 5.83, "PBE0": 6.23}, "below_conduction_band_in_HSE06_eV": -0.14, "below_conduction_band_in_PBE0_eV": 0.22}], "parts_alone": {"F_O": {"stable_charges_in_HSE06": [1, 0, -1], "charge_transition_levels": [{"transition": "(+1/0)", "above_valence_band_eV": {"HSE06": 5.53, "PBE0": 5.93}, "below_conduction_band_in_HSE06_eV": 0.16}, {"transition": "(0/-1)", "above_valence_band_eV": {"HSE06": 5.65, "PBE0": 6.05}, "below_conduction_band_in_HSE06_eV": 0.04}]}, "Sc_Hf": {"stable_charges_in_HSE06": [1, 0, -1], "charge_transition_levels": [{"transition": "(+1/0)", "above_valence_band_eV": {"HSE06": 0.27, "PBE0": 0.65}, "below_conduction_band_in_HSE06_eV": 5.42}, {"transition": "(0/-1)", "above_valence_band_eV": {"HSE06": 0.56, "PBE0": 0.94}, "below_conduction_band_in_HSE06_eV": 5.13}]}}, "states": [{"method": "HSE06", "charge": 1, "stable_for_fermi_levels_eV": [0.0, 0.22], "net_spin_μB": 1, "structure": "One Sc lies on a 7-fold site of Hf, with 6 O at 2.08 to 2.21 Å and 1 F at 2.18 Å. One F lies on a 3-fold site of O, with 2 Hf at 2.15 to 2.27 Å, 1 Sc at 2.18 Å and 5 O at 2.52 to 2.77 Å. Those two atoms are 2.18 Å apart. Its largest moments, in μB, are 0.82 on O.", "energy_eV": {"HSE06": 13344.259}, "of_which_Kumagai_Oba_correction_eV": -0.043, "nearest_atoms": ["Sc -0.72 -0.73 0.38", "F 0.72 0.73 -0.38", "O -2.15 0.44 1.33", "O -1.64 -2.25 1.53", "O -1.23 -2.17 -1.09", "O 0.23 -0.01 2.17", "O 1.11 -1.83 0.60", "Hf 2.47 1.95 -0.10", "O -1.61 0.38 -1.30", "Hf -0.13 1.49 -2.35", "O 1.61 2.54 -1.95", "O 1.08 -0.02 -2.99", "O 2.99 0.42 1.28", "O 1.18 3.35 0.62", "O 3.44 0.36 -1.31"]}, {"method": "HSE06", "charge": 0, "stable_for_fermi_levels_eV": [0.22, 5.67], "net_spin_μB": 0, "structure": "One Sc lies on a 7-fold site of Hf, with 6 O at 2.04 to 2.31 Å and 1 F at 2.19 Å. One F lies on a 3-fold site of O, with 2 Hf at 2.14 to 2.25 Å, 1 Sc at 2.19 Å and 4 O at 2.51 to 2.76 Å. Those two atoms are 2.19 Å apart.", "energy_eV": {"HSE06": 13344.476}, "of_which_Kumagai_Oba_correction_eV": 0, "nearest_atoms": ["Sc -0.64 -0.80 0.38", "F 0.64 0.80 -0.38", "O 1.15 -1.77 0.59", "O 0.18 -0.01 2.18", "O -1.69 -2.27 1.53", "Hf 2.42 1.95 -0.11", "O -1.27 -2.20 -1.11", "O -2.18 0.42 1.31", "Hf -0.19 1.50 -2.36", "O -1.65 0.37 -1.33", "O 1.56 2.54 -1.98", "O 1.02 -0.02 -2.99", "O 1.14 3.36 0.60", "O 2.97 0.45 1.27", "O 3.39 0.37 -1.33", "O -1.21 3.00 -1.10"], "next_state_found": {"method": "HSE06", "higher_by_eV": {"HSE06": 0.09}, "net_spin_μB": 0, "structure": "One F lies on a 3-fold site of O, with 2 Hf at 2.13 to 2.16 Å, 1 Sc at 2.29 Å and 4 O at 2.51 to 2.74 Å. One Sc lies on a 7-fold site of Hf, with 6 O at 2.05 to 2.26 Å and 1 F at 2.29 Å. Those two atoms are 2.29 Å apart."}}, {"method": "HSE06", "charge": -1, "stable_for_fermi_levels_eV": [5.67, 5.69], "net_spin_μB": 1, "structure": "One Sc lies on a 7-fold site of Hf, with 6 O at 2.04 to 2.31 Å and 1 F at 2.18 Å. One F lies on a 3-fold site of O, with 1 Sc at 2.18 Å, 2 Hf at 2.20 to 2.23 Å and 6 O at 2.51 to 2.81 Å. Those two atoms are 2.18 Å apart. Its largest moments, in μB, are 0.27 on Hf.", "energy_eV": {"HSE06": 13350.144}, "of_which_Kumagai_Oba_correction_eV": 0.196, "nearest_atoms": ["Sc -0.63 -0.81 0.38", "F 0.63 0.81 -0.38", "O 1.16 -1.78 0.58", "O 0.17 -0.03 2.19", "O -1.26 -2.21 -1.11", "O -1.69 -2.28 1.52", "O -2.18 0.40 1.31", "Hf 2.44 2.02 -0.15", "Hf -0.18 1.48 -2.35", "O -1.66 0.35 -1.33", "O 1.57 2.52 -1.99", "O 1.06 3.31 0.68", "O 1.02 -0.05 -2.99", "O 2.98 0.44 1.29", "O -1.21 2.99 -1.10", "O 3.40 0.33 -1.33"], "next_state_found": {"method": "HSE06", "higher_by_eV": {"HSE06": 0.06}, "net_spin_μB": 1, "structure": "One F lies on a 3-fold site of O, with 1 Sc at 2.14 Å, 2 Hf at 2.19 to 2.25 Å and 6 O at 2.45 to 2.82 Å. One Sc lies on a 7-fold site of Hf, with 6 O at 2.05 to 2.26 Å and 1 F at 2.14 Å. Those two atoms are 2.14 Å apart. Its largest moments, in μB, are 0.20 on Hf and 0.20 on Hf."}}, {"method": "HSE06", "charge": -2, "stable_for_fermi_levels_eV": null, "net_spin_μB": 0, "structure": "One F lies on a 3-fold site of O, with 1 Sc at 2.13 Å, 2 Hf at 2.23 to 2.25 Å and 6 O at 2.42 to 2.82 Å. One Sc lies on a 7-fold site of Hf, with 6 O at 2.04 to 2.26 Å and 1 F at 2.13 Å. Those two atoms are 2.13 Å apart.", "energy_eV": {"HSE06": 13355.971}, "of_which_Kumagai_Oba_correction_eV": 0.577}, {"method": "HSE06", "charge": -4, "stable_for_fermi_levels_eV": null, "net_spin_μB": 0, "structure": "One F lies on a 3-fold site of O, with 1 Sc at 2.14 Å, 2 Hf at 2.21 to 2.34 Å and 6 O at 2.52 to 2.80 Å. One Sc lies on a 7-fold site of Hf, with 6 O at 2.05 to 2.25 Å and 1 F at 2.14 Å. Those two atoms are 2.14 Å apart.", "energy_eV": {"HSE06": 13368.016}, "of_which_Kumagai_Oba_correction_eV": 1.762}], "search": {"charges_tried": [-6, -5, -4, -3, -2, -1, 0, 1, 2], "r2SCAN_relaxations_in_the_small_cell": 474, "r2SCAN_relaxations_in_the_main_cell": 27, "HSE06_relaxations": 21}, "host_crystal": {"lattice": "relaxed in r²SCAN", "primitive_cell_Å": ["5.1140 0.0000 -0.0063", "0.0000 5.1815 0.0000", "-0.8642 0.0000 5.2243"], "atoms_Å": ["Hf 0.8923 0.2168 1.5230", "Hf 3.3574 4.9648 3.6950", "Hf 3.7896 2.8075 1.0828", "Hf 0.4602 2.3740 4.1351", "O -0.1845 3.8465 2.7241", "O 4.4343 1.3350 2.4938", "O 4.0022 1.2557 5.1060", "O 0.2476 3.9258 0.1120", "O 1.6318 0.8613 3.4243", "O 2.6180 4.3202 1.7937", "O 2.1859 3.4521 4.4058", "O 2.0639 1.7294 0.8121"], "static_permittivity_in_r2SCAN_xx_yy_zz": [19.8, 18.3, 15.0], "supercells": {"small": {"atoms": 96, "nearest_image_Å": 10.6}, "main": {"atoms": 144, "nearest_image_Å": 12.4, "matrix": [[-1, 2, -1], [1, 2, 1], [2, -1, -1]], "k_point": [0.23, -0.23, -0.208]}, "large": {"atoms": 288, "nearest_image_Å": 15.9}}}, "notes_on_the_results": {"notes_with_values_in_HSE06_unless_they_name_another_method": ["As the cell gives it, F_O would also take the charge -2 within 0.3 eV of the conduction band. That isn't counted, as those electrons may be the host's own, and so may those of any level as near to that band.", "Sc_Hf(+1) has a state in which atoms of the host have joined or left their sites to take the further holes, which isn't counted. It would lie under the less positive charges for a Fermi level below 0.90 eV. The state that is given lies 0.98 eV above it.", "Sc_Hf(+2) has a state in which atoms of the host have joined or left their sites to take the further holes, which isn't counted. It would lie under the less positive charges for a Fermi level below 0.68 eV.", "In HSE06 the host traps a hole by itself, 0.10 eV from the band's edge, so a further one that a defect holds no more than 0.05 eV deeper isn't counted."]}, "run_times": ["search of many r²SCAN relaxations, four at a time, in the small cell, 12 runs (96 atoms): 1,300 to 4,742 s each on 16 vCPUs (AMD EPYC).", "r²SCAN relaxation, in the main cell, 36 runs: 79 to 507 s each on 8 vCPUs (AMD EPYC, Intel Xeon).", "HSE06 band edges, in the primitive cell (12 atoms): 17 s on 32 vCPUs (AMD EPYC).", "r²SCAN band edges, in the primitive cell, 2 runs (12 atoms): 8 to 42 s each on 32 vCPUs (AMD EPYC).", "HSE06 relaxation, in the main cell, 22 runs: 7 to 38 s each on one H100.", "r²SCAN relaxation, in the large cell: 94 s on 32 vCPUs (AMD EPYC).", "r²SCAN relaxation, in the large cell, 3 runs: 8 to 13 s each on one H100.", "PBE0 relaxation, in the main cell, 6 runs: 6 to 23 s each on one H100.", "PBE0 band edges, in the primitive cell (12 atoms): 15 s on 32 vCPUs (AMD EPYC)."]}